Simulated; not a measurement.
{"reaction": "ZrEtCl3 → ZrEtCl2 + Cl", "what": "Loss of Cl from trichloro(ethyl)zirconium as a radical, in the gas", "ligands": {"Et": "ethyl"}, "about": "Each species is calculated as one uncharged molecule in vacuum, in its lowest form found, whatever its form in a real solid, liquid or vapour. Molecules are chosen to fill series, and some have never been made.", "series": ["Loss of Cl from MEtCl3 as a radical, in the gas", "Loss of X from ZrEtX3 as a radical, in the gas", "Loss of Cl from ZrCl3Z as a radical, in the gas"], "method": {"program": "The DFT code, in Gaussian basis sets, with all electrons and scalar relativity (X2C).", "structures": "Shapes, conformers and spins were searched with the learned potential OrbMol-v2. The lowest few of each spin were then relaxed in PBE0-D3(BJ), which also gave the harmonic vibrations. That used x2c-TZVPPall on C and H, and the energies' basis on other atoms.", "energies": "Single points on those structures, each with a search for lower electronic states, in x2c-TZVPPall (quadruple zeta from K on) with added diffuse functions, and with no counterpoise correction. Open shells are unrestricted, and so is a singlet where that lowers it. Each species has the spin that is lowest in ωB97M-V, which is the main method. ωB97M(2) is a double hybrid. Its second-order term can fail badly for a partly filled d shell, above all in the first row.", "CCSD(T)": "On restricted Hartree–Fock orbitals, in x2c-TZVPPall, plus MP2's change on going to x2c-QZVPPall with added diffuse functions. Hf to Hg instead have cc-pwCVTZ-PP and cc-pwCVQZ-PP, with core potentials. The valence is correlated, with any shells just under it, and the rest is frozen. It isn't extrapolated to a complete basis.", "thermal_terms": "An ideal gas at 1 bar, of rigid rotors with PBE0-D3(BJ)'s unscaled harmonic vibrations. The entropy of modes under about 100 cm⁻¹ is damped by Grimme's formula. Only one conformer counts, so entropies and free energies of floppy molecules are rough. All the methods share these terms, and the spin–orbit shift.", "charges_and_bond_orders": "Intrinsic charges and spin populations come from the DFT code's own form of intrinsic atomic orbitals, and bond orders are Wiberg–Mayer indices in similar orbitals.", "spin_orbit_coupling": "Its shift is that of self-consistent two-component PBE0, in a triple-zeta basis with spin–orbit core potentials on heavy atoms. A light degenerate radical has its first-order lowering instead, and a free F, Cl or Br atom has its hydride's shift plus that lowering (an atom's from the DFT code's built-in PBE atom)."}, "check_against_measurements": "This reaction counts as unchecked, as the check had too few cases like it. On 30 measured transition metals' bond enthalpies (nearly all to F, Cl or methyl, and none of them to Zr or Hf), ωB97M-V is off by a mean of 18 kJ/mol (4.8%), and passes the marks that were set beforehand.", "check_of_the_search": "Of 139 random reactions that were searched again, with 2.5 times the effort and other random starts, 0 of 263 species and 2 of 32 saddles came out over 4 kJ/mol lower. The largest fall in a barrier was 41 kJ/mol (13%). The reaction enthalpies moved by a mean of 0.1 kJ/mol (0.04%). That leaves out 1 whose repeat hadn't ended.", "products_less_reactants": {"enthalpy_at_298_K_kJ_per_mol": {"ωB97M-V": 492.1, "PBE0-D3(BJ)": 486.8, "r²SCAN-D4": 492.6, "ωB97M(2)": 493.0, "CCSD(T)": 489.1}, "agreement": "The 5 values agree on its sign. They span 6 kJ/mol, or 1% of ωB97M-V's.", "its_parts_kJ_per_mol": {"ωB97M-V electronic energy": 500.2, "spin–orbit shift": -3.7, "PBE0-D3(BJ) zero-point energy": -5.4, "heating to 298 K": 1.0}, "PBE0-D3(BJ)_entropy_at_298_K_J_per_mol_K": 128, "ωB97M-V_Gibbs_energy_at_1_bar_kJ_per_mol": {"298 K": 454, "500 K": 427, "700 K": 400}, "D3(BJ)_dispersion's_part_of_PBE0's_value_kJ_per_mol": 8.2}, "the_broken_bond_in_PBE0-D3(BJ)": {"ligand": "Cl", "distances_Å": {"Zr–Cl": 2.334}, "bond_order": 1.02, "relaxed_force_constant_N_per_m": 230, "ligand's_intrinsic_charge_e": -0.35, "ligand's_Bader_charge_e": -0.62, "electronic_energy_to_part_the_unrelaxed_fragments_kJ_per_mol": 523, "their_relaxation_afterwards_kJ_per_mol": {"the rest": -29, "the ligand": 0}}, "ceilings_on_the_rate": {"method": "A rough ceiling, as no path was searched: the equilibrium constant, times the rate at which the two products would rejoin if every collision of hard spheres 5 Å across did so, and at most kT/h. A barrier to rejoining, a change of spin or the need to line up makes the real rate lower, perhaps by powers of ten. It's the forward rate alone, in the high-pressure limit, so a small molecule at a reactor's pressure can be far slower, and a surface far faster. The rates aren't checked against measurements, and an error of 10 kJ/mol changes one 8-fold at 300 °C. The methods share their entropies, whose error can be tenfold too, and isn't in the spread.", "200 °C": {"log10_of_the_rate_per_s": {"ωB97M-V": -37.7, "PBE0-D3(BJ)": -37.1, "r²SCAN-D4": -37.7, "ωB97M(2)": -37.8, "CCSD(T)": -37.4}, "spread_across_methods_in_powers_of_ten": 0.7, "in_ωB97M-V": {"set_by": "the products' parting", "ΔH_kJ_per_mol": 492, "log10_of_the_prefactor_of_exp(−ΔH/RT)_per_s": 16.6}}, "300 °C": {"log10_of_the_rate_per_s": {"ωB97M-V": -28.2, "PBE0-D3(BJ)": -27.7, "r²SCAN-D4": -28.2, "ωB97M(2)": -28.3, "CCSD(T)": -27.9}, "spread_across_methods_in_powers_of_ten": 0.6, "in_ωB97M-V": {"set_by": "the products' parting", "ΔH_kJ_per_mol": 492, "log10_of_the_prefactor_of_exp(−ΔH/RT)_per_s": 16.6}}, "400 °C": {"log10_of_the_rate_per_s": {"ωB97M-V": -21.5, "PBE0-D3(BJ)": -21.1, "r²SCAN-D4": -21.6, "ωB97M(2)": -21.6, "CCSD(T)": -21.3}, "spread_across_methods_in_powers_of_ten": 0.5, "in_ωB97M-V": {"set_by": "the products' parting", "ΔH_kJ_per_mol": 492, "log10_of_the_prefactor_of_exp(−ΔH/RT)_per_s": 16.6}}}, "species": [{"species": "ZrEtCl3", "name": "trichloro(ethyl)zirconium", "formula": "C2H5Cl3Zr", "spin": "singlet", "starts_relaxed": {"by the learned potential": 16, "by DFT, until clearly higher": 1}, "in_PBE0-D3(BJ)": {"bonds_to_the_centre": [{"ligand": "Et", "count": 1, "distances_Å": {"Zr–C": 2.172}, "bond_order": 0.92, "relaxed_force_constant_N_per_m": 201, "ligand's_intrinsic_charge_e": -0.26}, {"ligand": "Cl", "count": 3, "distances_Å": {"Zr–Cl": 2.334}, "bond_order": 1.02, "relaxed_force_constant_N_per_m": 230, "ligand's_intrinsic_charge_e": -0.35}], "angles_degrees": {"C–Zr–Cl": [105], "Cl–Zr–Cl": [113, 114]}, "centre's_charge_e": {"intrinsic": 1.32, "Bader": 2.3}, "dipole_moment_D": 1.74, "highest_filled_level_eV": -7.87, "orbital_gap_eV": 5.67, "zero_point_energy_kJ_per_mol": 175.5, "entropy_at_298_K_J_per_mol_K": 427, "strongest_harmonic_infrared_bands_[cm⁻¹,km/mol]": [[370, 20], [409, 85], [420, 119], [490, 98], [3035, 27]], "atoms_Å": "Zr 0.000 0.000 0.000; C 0.769 -0.383 -2.968; C 0.334 -1.219 -1.767; H 0.003 0.341 -3.253; H 0.964 -1.007 -3.845; H 1.687 0.173 -2.763; H -0.595 -1.768 -1.971; H 1.090 -1.969 -1.501; Cl -1.650 1.523 -0.636; Cl -0.699 -1.484 1.656; Cl 2.076 0.970 0.443"}}, {"species": "ZrEtCl2", "name": "dichloro(ethyl)zirconium", "formula": "C2H5Cl2Zr", "spin": "doublet", "⟨S²⟩_in_ωB97M-V": 0.752, "starts_relaxed": {"by the learned potential": 24, "by DFT, until clearly higher": 1}, "in_PBE0-D3(BJ)": {"bonds_to_the_centre": [{"ligand": "Et", "count": 1, "distances_Å": {"Zr–C": 2.189}, "bond_order": 0.86, "relaxed_force_constant_N_per_m": 198, "ligand's_intrinsic_charge_e": -0.25}, {"ligand": "Cl", "count": 2, "distances_Å": {"Zr–Cl": 2.347}, "bond_order": 1.0, "relaxed_force_constant_N_per_m": 215, "ligand's_intrinsic_charge_e": -0.39}], "angles_degrees": {"C–Zr–Cl": [113], "Cl–Zr–Cl": [124]}, "centre's_charge_e": {"intrinsic": 1.03, "Bader": 1.82}, "centre's_intrinsic_spin_population": 1.01, "dipole_moment_D": 3.38, "highest_filled_level_eV": -5.19, "orbital_gap_eV": 3.36, "zero_point_energy_kJ_per_mol": 170.1, "entropy_at_298_K_J_per_mol_K": 389, "strongest_harmonic_infrared_bands_[cm⁻¹,km/mol]": [[368, 34], [387, 67], [477, 56], [511, 42], [2428, 44]], "atoms_Å": "Zr 0.000 0.000 0.000; C -1.191 -1.390 1.797; C -1.354 -1.688 0.327; H -0.713 -2.183 2.369; H -0.494 -0.497 2.015; H -2.105 -1.079 2.301; H -2.368 -1.551 -0.044; H -0.970 -2.660 0.025; Cl -1.094 1.907 -0.819; Cl 2.157 -0.668 -0.638"}}, {"species": "Cl", "name": "chlorine atom", "formula": "Cl", "smiles": "[Cl]", "spin": "doublet", "⟨S²⟩_in_ωB97M-V": 0.752}], "run_times": ["search over shapes, conformers and spins, with the learned potential OrbMol-v2, 2 runs (10 to 11 atoms): 39 to 41 s each on 4 vCPUs (AMD EPYC).", "PBE0-D3(BJ) relaxations and vibrations, in the DFT code (11 atoms): 129 s on 8 vCPUs (AMD EPYC).", "single points in four functionals, with PBE0's charges and bond orders, in the DFT code (11 atoms): 90 s on 8 vCPUs (AMD EPYC).", "PBE0-D3(BJ) relaxations and vibrations, in the DFT code, 2 runs (1 to 10 atoms): 5 to 559 s each on 4 vCPUs (AMD EPYC, Intel Xeon).", "single points in four functionals, with PBE0's charges and bond orders, in the DFT code, 2 runs (1 to 10 atoms): 7 to 243 s each on 4 vCPUs (AMD EPYC, Intel Xeon).", "PBE0 single points without and with spin–orbit coupling, in the DFT code, 3 runs (2 to 11 atoms): 3 to 125 s each on 4 vCPUs (AMD EPYC).", "CCSD(T) in a triple-zeta basis, and MP2 in a quadruple-zeta one, in the DFT code, 2 runs (10 to 11 atoms): 122 to 341 s each on 16 vCPUs (AMD EPYC).", "CCSD(T) in a triple-zeta basis, and MP2 in a quadruple-zeta one, in the DFT code (1 atoms): 4 s on 4 vCPUs (AMD EPYC).", "PBE0-D3(BJ) single points of the two unrelaxed fragments, in the DFT code (10 atoms): 26 s on 4 vCPUs (AMD EPYC)."]}